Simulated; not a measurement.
{"formula": "ZrSe2", "space_group": "P-3m1", "property": "point defect", "of": {"defect": "Se vacancy"}, "method": {"name": "HSE06 supercell at one k-point, with the atoms held where r²SCAN+rVV10 left them after a search in PBEsol, and corrected for its size", "program": "VASP 6.6.1, with our DFT code for the band gap and the permittivities, and pydefect 0.10.1 for the correction", "known_error": "Seven anion vacancies' levels were 0.5 eV from measured ones on average."}, "notes": ["Charges from +2 to 0 were calculated, in a supercell of 54 atoms whose images lie 11.4 Å apart. There, at one mean-value k-point, away from Γ, VASP relaxed five defect structures with PBEsol, and then, with r²SCAN+rVV10, the best at each charge that the defect held. A relaxation stops, often at its first step in the second functional, once it is predicted to gain under 4 meV more in the first or 8 meV in the second, and that gain is counted. One that runs out of steps may have up to 50 meV left. The size correction (after Kumagai and Oba) uses a static permittivity of 7 to 58 by axis."], "caution": "Some of these results are doubtful; see the notes after them.", "structure": {"cell": {"a": 3.788, "c": 6.183}, "sites": [["Zr", "1a", 0, 0, 0], ["Se", "2d", "1/3", "2/3", 0.2537]], "relaxed_in": "r²SCAN+rVV10", "starting_structure": "a calculated one from the Materials Project"}, "values": {"host_band_gap_eV": 0.96, "stable_charges": [2, 1, 0], "further_charges_may_be_stable": true, "transition_levels": [{"charges": "+2/+1", "above_valence_band_eV": null, "below_conduction_band_eV": null}, {"charges": "+1/0", "above_valence_band_eV": null, "below_conduction_band_eV": null}]}, "ground_state": {"method": "r²SCAN+rVV10", "program": "our DFT code", "energy_above_hull_meV_per_atom": 0, "magnetic_order": "none"}, "notes_on_the_results": {"notes": ["VASP then ran HSE06 on two of the defect's structures and on the perfect cell, with the atoms held. Those are the states that were stable in r²SCAN or might become so, and the hybrid hasn't tested any other charge. The valence-band top is the perfect cell's highest level, moved by r²SCAN's step from its k-point to the true top, and the gap of 1.0 eV is HSE06's by our DFT code.", "A carrier is widely spread in the hybrid. In so small a cell its exchange with itself and the size correction then make its level too deep, so that isn't settled.", "As the Fermi level rises through the gap, the defect's charge goes from +2 to +1, then 0. (+2/+1) isn't settled, and came out 0.69 eV above the valence-band top and 0.27 eV below the conduction-band bottom. (+1/0) isn't settled: at a charge of 0, a further electron may well be held like the one before it, but this method can't show by how much. It isn't known whether the defect can turn negative.", "Counting from the valence-band top, the study from r²SCAN+rVV10's energies, in the same gap, has (+2/+1) shallow, about 0.035 eV from the conduction-band bottom by a hydrogen-like model; (+1/0) shallow, under 0.01 eV from the conduction-band bottom by a hydrogen-like model.", "At a charge of +2, its 3 nearest Zr (at first 2.69 Å away) move about 0.3 Å outwards. At a charge of +1, with one unpaired electron and 74% of the atoms' spin on six Zr, its 3 nearest Zr (at first 2.69 Å away) move about 0.35 Å outwards.", "At a charge of +1 a carrier has a wide orbital, which in so small a cell gains up to 0.09 eV too much by exchange with itself, so it may be bound that much less.", "The remaining notes are on the crystal's structure and ground state.", "At its size, the gap in r²SCAN+rVV10 is typically 20 to 40% too narrow, by our tests, and can be under half the real one."]}, "run_times": {"this_property": ["Our DFT code, r²SCAN single point, 2 runs (3 atoms): 5 s (144 k-points) and 7 s (576 k-points) on 4 vCPUs (Intel Xeon).", "Our DFT code, r²SCAN single point with band energies, 4 runs (3 atoms): from 4 s (320 k-points, bands at 12 k-points) to 9 s (320 k-points, bands at 33 k-points) on 4 vCPUs, summing to 25 s.", "Our DFT code, HSE06 single point with band energies (3 atoms, 240 k-points, bands at 3 k-points): 26 s on 16 vCPUs (AMD EPYC).", "Our DFT code, r²SCAN DFPT Γ-point phonons, permittivity and Born charges with their ground state (3 atoms, 320 k-points, 1,352-point k-mesh for the density and further k-points of its own for the field's response): 45 s on 4 vCPUs (AMD EPYC).", "pydefect, finite-size charge corrections, 9 runs: 2 to 3 s each on 4 vCPUs (AMD EPYC), summing to 22 s.", "Its runs, timed or not, include those on the perfect crystal, and the semilocal search for the defect's structures."]}}